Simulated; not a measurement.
{"reaction": "Ni(CO)3(CNMe) → Ni(CO)2(CNMe) + CO", "what": "Loss of CO from tricarbonyl(methyl isocyanide)nickel as a neutral molecule, in the gas", "ligands": {"CO": "carbonyl", "CNMe": "methyl isocyanide"}, "about": "Each species is calculated as one uncharged molecule in vacuum, in its lowest form found, whatever its form in a real solid, liquid or vapour. Molecules are chosen to fill series, and some have never been made.", "series": ["Loss of CO from Ni(CO)3Z (Z neutral) as a neutral molecule, in the gas"], "method": {"program": "The DFT code, in Gaussian basis sets, with all electrons and scalar relativity (X2C).", "structures": "Shapes, conformers and spins were searched with the learned potential OrbMol-v2. The lowest few of each spin were then relaxed in PBE0-D3(BJ), which also gave the harmonic vibrations. That used x2c-TZVPPall on C and H, and the energies' basis on other atoms.", "energies": "Single points on those structures, each with a search for lower electronic states, in x2c-TZVPPall (quadruple zeta from K on) with added diffuse functions, and with no counterpoise correction. Open shells are unrestricted, and so is a singlet where that lowers it. Each species has the spin that is lowest in ωB97M-V, which is the main method. ωB97M(2) is a double hybrid.", "CCSD(T)": "On restricted Hartree–Fock orbitals, in x2c-TZVPPall, plus MP2's change on going to x2c-QZVPPall with added diffuse functions. Hf to Hg instead have cc-pwCVTZ-PP and cc-pwCVQZ-PP, with core potentials. The valence is correlated, with any shells just under it, and the rest is frozen. It isn't extrapolated to a complete basis.", "thermal_terms": "An ideal gas at 1 bar, of rigid rotors with PBE0-D3(BJ)'s unscaled harmonic vibrations. The entropy of modes under about 100 cm⁻¹ is damped by Grimme's formula. Only one conformer counts, so entropies and free energies of floppy molecules are rough. All the methods share these terms, and the spin–orbit shift.", "charges_and_bond_orders": "Intrinsic charges and spin populations come from the DFT code's own form of intrinsic atomic orbitals, and bond orders are Wiberg–Mayer indices in similar orbitals.", "spin_orbit_coupling": "Only degenerate radicals' first-order lowering is counted, from their PBE0 orbitals, or for a free atom from the DFT code's built-in PBE atom."}, "check_against_measurements": "On 25 measured binding enthalpies of neutral ligands (mostly CO on transition metals, and amines and ethers on group 13), ωB97M-V is off by a mean of 13 kJ/mol (12%), and misses the marks that were set beforehand. Its changes between like molecules are 52% off, and 23 of the 27 clear ones have the right sign. The other methods' mean errors are PBE0-D3(BJ) 14% (a miss), r²SCAN-D4 17% (a miss), ωB97M(2) 27% (a miss), CCSD(T) 9.9% on 18. CCSD(T)'s leaves out 2 cases with a free Cu atom or opposed spins, withheld by a rule made after this check showed that such values can be far off.", "check_of_the_search": "Of 139 random reactions that were searched again, with 2.5 times the effort and other random starts, 0 of 263 species and 2 of 32 saddles came out over 4 kJ/mol lower. The largest fall in a barrier was 41 kJ/mol (13%). The reaction enthalpies moved by a mean of 0.1 kJ/mol (0.04%). That leaves out 1 whose repeat hadn't ended.", "doubts": ["Some of these results are doubtful; see the notes after them."], "products_less_reactants": {"enthalpy_at_298_K_kJ_per_mol": {"ωB97M-V": 94.5, "PBE0-D3(BJ)": 111.0, "r²SCAN-D4": 136.3, "ωB97M(2)": 154.4, "CCSD(T)": 125.4}, "agreement": "The 5 values agree on its sign. They span 60 kJ/mol, or 63% of ωB97M-V's.", "its_parts_kJ_per_mol": {"ωB97M-V electronic energy": 100.9, "spin–orbit shift": 0.0, "PBE0-D3(BJ) zero-point energy": -9.2, "heating to 298 K": 2.7}, "PBE0-D3(BJ)_entropy_at_298_K_J_per_mol_K": 159, "ωB97M-V_Gibbs_energy_at_1_bar_kJ_per_mol": {"298 K": 47, "500 K": 14, "700 K": -19}, "D3(BJ)_dispersion's_part_of_PBE0's_value_kJ_per_mol": 7.5}, "the_broken_bond_in_PBE0-D3(BJ)": {"ligand": "CO", "distances_Å": {"Ni–C": 1.793}, "bond_order": 0.63, "relaxed_force_constant_N_per_m": 235, "ligand's_intrinsic_charge_e": -0.22, "ligand's_Bader_charge_e": -0.17, "electronic_energy_to_part_the_unrelaxed_fragments_kJ_per_mol": 170, "their_relaxation_afterwards_kJ_per_mol": {"the rest": -52, "the ligand": -1}}, "repeat_with_ωB97M-V's_structures": {"reaction": {"enthalpy_at_298_K_kJ_per_mol": {"ωB97M-V": 95.0, "PBE0-D3(BJ)": 110.9, "r²SCAN-D4": 135.8, "ωB97M(2)": 154.5}, "change_from_the_first_kJ_per_mol": {"ωB97M-V electronic energy": 0.3, "zero-point energy": 0.4}}}, "ceilings_on_the_rate": {"method": "A rough ceiling, as no path was searched: the equilibrium constant, times the rate at which the two products would rejoin if every collision of hard spheres 5 Å across did so, and at most kT/h. A barrier to rejoining, a change of spin or the need to line up makes the real rate lower, perhaps by powers of ten. It's the forward rate alone, in the high-pressure limit, so a small molecule at a reactor's pressure can be far slower, and a surface far faster. The rates aren't checked against measurements, and an error of 10 kJ/mol changes one 8-fold at 300 °C. The methods share their entropies, whose error can be tenfold too, and isn't in the spread.", "200 °C": {"log10_of_the_rate_per_s": {"ωB97M-V": 7.9, "PBE0-D3(BJ)": 6.1, "r²SCAN-D4": 3.3, "ωB97M(2)": 1.3, "CCSD(T)": 4.5}, "spread_across_methods_in_powers_of_ten": 6.6, "in_ωB97M-V": {"set_by": "the products' parting", "ΔH_kJ_per_mol": 93, "log10_of_the_prefactor_of_exp(−ΔH/RT)_per_s": 18.2}}, "300 °C": {"log10_of_the_rate_per_s": {"ωB97M-V": 9.7, "PBE0-D3(BJ)": 8.2, "r²SCAN-D4": 5.9, "ωB97M(2)": 4.2, "CCSD(T)": 6.9}, "spread_across_methods_in_powers_of_ten": 5.5, "in_ωB97M-V": {"set_by": "the products' parting", "ΔH_kJ_per_mol": 92, "log10_of_the_prefactor_of_exp(−ΔH/RT)_per_s": 18.1}}, "400 °C": {"log10_of_the_rate_per_s": {"ωB97M-V": 11.0, "PBE0-D3(BJ)": 9.7, "r²SCAN-D4": 7.7, "ωB97M(2)": 6.3, "CCSD(T)": 8.6}, "spread_across_methods_in_powers_of_ten": 4.7, "in_ωB97M-V": {"set_by": "the products' parting", "ΔH_kJ_per_mol": 91, "log10_of_the_prefactor_of_exp(−ΔH/RT)_per_s": 18.0}}}, "species": [{"species": "Ni(CO)3(CNMe)", "name": "tricarbonyl(methyl isocyanide)nickel", "formula": "C5H3NNiO3", "spin": "singlet", "starts_relaxed": {"by the learned potential": 32, "by DFT, until clearly higher": 1}, "in_PBE0-D3(BJ)": {"bonds_to_the_centre": [{"ligand": "CO", "count": 3, "distances_Å": {"Ni–C": 1.793}, "bond_order": 0.63, "relaxed_force_constant_N_per_m": 235, "ligand's_intrinsic_charge_e": -0.22}, {"ligand": "CNMe", "count": 1, "distances_Å": {"Ni–C": 1.855}, "bond_order": 0.46, "relaxed_force_constant_N_per_m": 187, "ligand's_intrinsic_charge_e": -0.04}], "angles_degrees": {"C–Ni–C": [108, 109, 110]}, "centre's_charge_e": {"intrinsic": 0.69, "Bader": 0.49}, "dipole_moment_D": 5.53, "highest_filled_level_eV": -6.82, "orbital_gap_eV": 6.3, "zero_point_energy_kJ_per_mol": 188.3, "entropy_at_298_K_J_per_mol_K": 461, "strongest_harmonic_infrared_bands_[cm⁻¹,km/mol]": [[458, 110], [1449, 34], [2117, 2250], [2171, 595], [2296, 573]], "atoms_Å": "Ni 0.000 0.000 0.000; C -1.646 0.690 0.170; O -2.689 1.129 0.277; C 0.970 0.323 1.473; O 1.584 0.530 2.407; C 0.816 0.675 -1.447; O 1.333 1.106 -2.363; C -0.151 -1.837 -0.213; N -0.246 -2.987 -0.346; C -0.362 -4.380 -0.507; H -1.271 -4.615 -1.060; H 0.499 -4.762 -1.056; H -0.404 -4.863 0.470"}}, {"species": "Ni(CO)2(CNMe)", "name": "dicarbonyl(methyl isocyanide)nickel", "formula": "C4H3NNiO2", "spin": "singlet", "starts_relaxed": {"by the learned potential": 32, "by DFT, until clearly higher": 1}, "in_PBE0-D3(BJ)": {"bonds_to_the_centre": [{"ligand": "CO", "count": 2, "distances_Å": {"Ni–C": 1.766}, "bond_order": 0.76, "relaxed_force_constant_N_per_m": 267, "ligand's_intrinsic_charge_e": -0.21}, {"ligand": "CNMe", "count": 1, "distances_Å": {"Ni–C": 1.829}, "bond_order": 0.55, "relaxed_force_constant_N_per_m": 208, "ligand's_intrinsic_charge_e": -0.05}], "angles_degrees": {"C–Ni–C": [120]}, "centre's_charge_e": {"intrinsic": 0.48, "Bader": 0.45}, "dipole_moment_D": 5.71, "highest_filled_level_eV": -6.37, "orbital_gap_eV": 4.46, "zero_point_energy_kJ_per_mol": 165.7, "entropy_at_298_K_J_per_mol_K": 423, "strongest_harmonic_infrared_bands_[cm⁻¹,km/mol]": [[474, 98], [507, 47], [2090, 1499], [2141, 1011], [2277, 570]], "atoms_Å": "Ni 0.000 0.000 0.000; C 0.303 -0.283 -1.717; O 0.473 -0.459 -2.830; C -1.612 0.462 0.553; O -2.662 0.757 0.884; C 1.360 -0.194 1.208; N 2.225 -0.322 1.976; C 3.271 -0.482 2.901; H 2.891 -0.926 3.822; H 3.707 0.491 3.132; H 4.045 -1.127 2.485"}}, {"species": "CO", "name": "carbon monoxide", "formula": "CO", "smiles": "[C-]#[O+]", "spin": "singlet"}], "notes_on_the_results": {"doubts": ["ωB97M-V's reaction energy is 31 kJ/mol below CCSD(T)'s 132 (both electronic), so the main value is unsure."]}, "run_times": ["search over shapes, conformers and spins, with the learned potential OrbMol-v2, 3 runs (2 to 13 atoms): 11 to 60 s each on 4 vCPUs (AMD EPYC, Intel Xeon).", "PBE0-D3(BJ) relaxations and vibrations, in the DFT code (13 atoms): 248 s on 8 vCPUs (AMD EPYC).", "single points in four functionals, with PBE0's charges and bond orders, in the DFT code, 2 runs (13 atoms): 95 to 103 s each on 8 vCPUs (AMD EPYC).", "PBE0-D3(BJ) relaxations and vibrations, in the DFT code, 2 runs (2 to 11 atoms): 6 to 248 s each on 4 vCPUs (AMD EPYC).", "single points in four functionals, with PBE0's charges and bond orders, in the DFT code, 4 runs (2 to 11 atoms): 9 to 161 s each on 4 vCPUs (AMD EPYC, Intel Xeon).", "CCSD(T) in a triple-zeta basis, and MP2 in a quadruple-zeta one, in the DFT code, 2 runs (11 to 13 atoms): 202 to 579 s each on 16 vCPUs (AMD EPYC).", "CCSD(T) in a triple-zeta basis, and MP2 in a quadruple-zeta one, in the DFT code (2 atoms): 3 s on 4 vCPUs (AMD EPYC).", "PBE0-D3(BJ) single points of the two unrelaxed fragments, in the DFT code (11 atoms): 18 s on 4 vCPUs (AMD EPYC).", "ωB97M-V relaxation and vibrations, in the DFT code (13 atoms): 617 s on 16 vCPUs (Intel Xeon).", "ωB97M-V relaxation and vibrations, in the DFT code (11 atoms): 648 s on 8 vCPUs (AMD EPYC).", "ωB97M-V relaxation and vibrations, in the DFT code (2 atoms): 14 s on 4 vCPUs (AMD EPYC)."]}